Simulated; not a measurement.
{"formula": "BaLaCoO4", "space_group": "Cm", "property": "magnetic ground state among collinear orders", "method": {"name": "r²SCAN+U (U = 2.3 eV on Co)", "program": "dft", "known_error": "On oxides and halides with a U in our tests, it told rightly whether a magnet has a net moment or is an antiferromagnet in 158 of 184, missed measured ordered moments by 0.3 μB on average, and gave an order to 10 of 11 that really have none. Its competing phases and elements may have used any of our builds. Put on one zero, their energies agreed within 0.13 meV per atom in nine of ten, but about one magnetic run in fifty ended in another state."}, "notes": ["The moments are spins alone, and a site's is that within a sphere whose radius is about 0.4 of its atom's shortest bond.", "A label such as O1 counts that element's sites, in the structure's order.", "The polarisation is averaged over about 0.1 eV.", "With a U, an order of the d orbitals can distort a crystal far more than it really does."], "caution": "Some of these results are doubtful; see the notes after them.", "structure": {"cell": {"a": 5.547, "b": 5.532, "c": 6.973, "beta": 113.15}, "sites": [["Ba", "2a", 0, 0, 0], ["La", "2a", 0.2861, 0, 0.5625], ["Co", "2a", 0.6467, 0, 0.2872], ["O", "2a", 0.4727, 0, 0.9388], ["O", "2a", 0.7985, 0, 0.601], ["O", "4b", 0.4059, 0.2498, 0.3081]], "relaxed_in": "r²SCAN+U (U = 2.3 eV on Co)", "starting_structure": "a calculated one from the Alexandria database"}, "values": {"magnetic_order": "ferromagnetic", "kind_of_order_is_decided_in_this_method": false, "net_moment_μB_per_formula_unit": 2.0, "magnetisation_T": 0.24, "site_moments_μB": {"Co": 2.07, "O1": -0.04, "O2": -0.09, "O3": -0.05}, "spin_polarisation_at_fermi_level_percent": 100, "whole_band_gap_of_the_insulating_spin_eV": 1.86, "list_of_orders": [{"order": "parallel spins", "energy_meV_per_magnetic_atom": 0}, {"order": "spins opposed in all of the Co–Co pairs at 3.91 Å, none at 5.54 Å and 1/3 at 6.99 Å (2.9 μB on Co)", "energy_meV_per_magnetic_atom": 3.2}, {"order": "spins opposed in none of the Co–Co pairs at 3.91 Å, none at 5.54 Å and all at 6.99 Å", "energy_meV_per_magnetic_atom": 3.5}, {"order": "spins opposed in half of the Co–Co pairs at 3.91 Å, none at 5.54 Å and half at 6.99 Å", "energy_meV_per_magnetic_atom": 80}]}, "ground_state": {"method": "r²SCAN+U", "program": "dft", "energy_above_hull_meV_per_atom": 54}, "notes_on_the_results": {"notes": ["By their coarse meshes of k-points, the list's energies can be several meV off.", "The crystal's structure is within 0.1 Å of space group I4mm.", "The crystal's relaxation began in space group I4mm with 7 atoms in the primitive cell, and didn't keep that symmetry.", "The crystal lies 54 meV per atom above another structure of this formula, one built by analogy with a form of BaLaGaO₄, in space group P2_12_12_1.", "The magnetic order is undecided, since the lowest states are too close to rank with confidence. The values are for one of them. The pairs that O bridges at over 140° are Co–O–Co at 3.92 Å (172°).", "This is the lowest state found from ten collinear starts. The list's distances and energies, per Co, are from rougher runs with fewer k-points, on the structure relaxed from parallel spins. The list leaves out further states, from +81 up.", "The electrons with a U may settle in several states, and this is the lowest that a search found in this cell. The orbitals with a U have less symmetry than the starting structure, and the atoms were free to follow. A run that starts from free atoms' orbitals, with high parallel spins, ends instead in another metallic state. That lies 3 meV per atom above the lowest state that a search of the orbitals finds, with both on a starting guess that a learned potential had relaxed and DFT hadn't.", "It is a half-metal, with its gap in the minority spin.", "The crystal comes out as a metal with its U, which suits insulators: a U favours moments, and an order of charges or orbitals that would open a gap can be missed."]}}